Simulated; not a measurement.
{"formula": "Zr2Zn2Al", "space_group": "Cmmm", "property": "relaxed structure and formation energy", "method": {"name": "r²SCAN", "program": "dft", "known_error": "On alloys and other crystals with few anions or none in our tests, it missed measured formation enthalpies by 0.05 eV per atom and volumes by 1.5% on average. Its competing phases and elements may have used any of our builds. Put on one zero, their energies agreed within 0.13 meV per atom in nine of ten, but about one magnetic run in fifty ended in another state."}, "notes": ["A learned potential took the relaxation's first steps, and DFT finished it. No distortion of lower symmetry was looked for, except any that an order of spins or orbitals brings, so the crystal may be unstable against one.", "The hull is built from a list of measured and predicted phases of these elements, in the same method. Most of those were relaxed by a learned potential and then loosely by DFT, which in a few left the potential's cell as it was.", "In our tests the cohesive energies of 22 transition metals missed by 0.4 eV per atom on average, and a compound carries its elements' errors in proportion.", "The states at the Fermi level are averaged over about 0.1 eV.", "The formation energy is relative to ω-Zr (lower in r²SCAN than its usual form), hcp Zn and fcc Al.", "Our list of phases has no other structure of this formula, so none was compared."], "values": {"formation_energy_eV_per_atom": -0.427, "energy_above_hull_meV_per_atom": 20, "cohesive_energy_eV_per_atom": 4.01, "band_gap_eV": 0.0, "states_at_fermi_level_per_eV_per_atom": 0.43, "unenhanced_sommerfeld_coefficient_mJ_per_K2_per_mol_of_atoms": 1.0, "density_g_per_cm3": 6.34, "volume_Å3_per_atom": 17.81, "magnetic_order": "none", "dimensions_of_bonding": 3, "is_polar": false, "nearest_neighbours_Å": {"Zn–Zn": 2.51, "Zn–Al": 2.64, "Zr–Zn": 2.87}, "neighbours": {"Zr": "6 Zn (4 at 2.87 and 2 at 2.89 Å), 4 Al at 3.07 Å and 3 Zr (1 at 3.10 and 2 at 3.16 Å)", "Zn": "4 Zn (2 at 2.51 and 2 at 3.16 Å), 1 Al at 2.64 Å and 6 Zr (4 at 2.87 and 2 at 2.89 Å)", "Al": "2 Zn at 2.64 Å (180° apart), 8 Zr at 3.07 Å and 2 Al at 3.16 Å [cuboctahedron]"}, "lowest_mixture_of_other_formulas": [{"formula": "ZrZn2", "space_group": "Fd-3m", "share_of_atoms": 0.48, "formation_energy_eV_per_atom": -0.374, "structure_is_from": "the Materials Project"}, {"formula": "Zr4Al3", "space_group": "P6/mmm", "share_of_atoms": 0.28, "formation_energy_eV_per_atom": -0.512, "structure_is_from": "the Materials Project"}, {"formula": "ZrZnAl", "space_group": "Imma", "share_of_atoms": 0.24, "formation_energy_eV_per_atom": -0.517, "structure_is_by_analogy": true}], "energy_above_that_mixture_meV_per_atom": 20}, "structure": {"cell": {"a": 4.254, "b": 13.238, "c": 3.163}, "sites": [["Zr", "4i", 0, 0.1171, 0], ["Zn", "4j", 0, 0.3003, 0.5], ["Al", "2c", 0.5, 0, 0.5]], "relaxed_in": "r²SCAN", "before_relaxation": {"source": "a calculated one from the Alexandria database", "space_group": "Cmmm", "cell": {"a": 4.307, "b": 13.365, "c": 3.146}, "sites": [["Zr", "4i", 0, 0.1152, 0], ["Zn", "4j", 0, 0.3005, 0.5], ["Al", "2c", 0.5, 0, 0.5]]}}, "notes_on_the_results": {"notes": ["The relaxed crystal is itself among the listed phases, one from Alexandria.", "No lower state came from starting with parallel or opposed spins."]}, "run_times": {"relaxation_and_ground_state": ["The learned potential PET-MAD, first guess at the structure, which DFT may not use (5 atoms): 11 s on 4 vCPUs (Intel Xeon).", "r²SCAN single point, 10 runs: from 4 s (5 atoms, 96 k-points, spin-polarised) to 26 s (10 atoms, 192 k-points, spin-polarised, light settings) on 4 vCPUs, summing to 1.8 min.", "r²SCAN single point (5 atoms, 960 k-points): 9 s on 16 vCPUs (Intel Xeon).", "r²SCAN relaxation (5 atoms, 432 k-points, 5 steps): 12 s on 4 vCPUs (Intel Xeon Platinum 8488C).", "r²SCAN single point with band energies (5 atoms, 486 k-points, bands at 390 k-points): 9 s on 16 vCPUs (AMD EPYC).", "Together these used 14 vCPU-minutes."]}}